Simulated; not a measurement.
{"formula": "B2AsP", "space_group": "P-4m2", "property": "Raman spectrum", "method": {"name": "harmonic modes at Γ, from force constants, Born charges and Raman tensors by perturbation theory in r²SCAN, with Placzek's formula for a powder's areas at 532 nm and 300 K, off resonance", "program": "The DFT code, with our own scripts for the modes, their symmetries and their areas", "known_error": "In our tests on 40 insulators, half of 110 measured Raman lines were met within 1.4%, and nine in ten within 7%; the line of largest area was the one that is measured strongest in 8 of 10 crystals (whose spectra we took from memory), and no efficiency was set against a measured one."}, "notes": ["Strongest means of largest area. Widths aren't calculated, and a narrow line may stand taller.", "Only a few kinds of bond are examined in naming a mode's motion, so it may also stretch others.", "Polar modes are given at their transverse frequencies, with only the Raman area that is scattered within about 15 cm⁻¹ of those. Their longitudinal and oblique waves scatter at other frequencies, and are left out of the lines, the total and the shares.", "Stability away from Γ wasn't calculated.", "The remaining notes are on the crystal's structure and ground state.", "The gap in r²SCAN is typically 20 to 30% too narrow, by our tests."], "caution": "Some of these results are doubtful; see the notes after them.", "values": {"lines_allowed_by_symmetry": 6, "strongest_line_cm-1": 761, "strongest_line_percent_of_area": 52, "strongest_line_efficiency_1e-9_per_cm_per_sr": 2300, "total_efficiency_1e-9_per_cm_per_sr": 4300, "lines": [{"frequency_cm-1": 261, "symmetry": "E", "area_percent_of_strongest": "<1", "kinetic_energy_and_motion": "P 52%, As 32%, B 15%"}, {"frequency_cm-1": 428, "symmetry": "B2", "area_percent_of_strongest": "<1", "kinetic_energy_and_motion": "P 56%, As 38%"}, {"frequency_cm-1": 664, "symmetry": "E", "area_percent_of_strongest": 15, "kinetic_energy_and_motion": "B 90%; stretches B–As"}, {"frequency_cm-1": 761, "symmetry": "E", "area_percent_of_strongest": 100, "kinetic_energy_and_motion": "B 77%, P 19%; stretches B–P"}, {"frequency_cm-1": 763, "symmetry": "B2", "area_percent_of_strongest": 49, "kinetic_energy_and_motion": "B 77%, P 20%; stretches B–P and B–As"}, {"frequency_cm-1": 765, "symmetry": "A1", "area_percent_of_strongest": 27, "kinetic_energy_and_motion": "B 100%; stretches B–As and B–P"}], "optical_modes_by_where_symmetry_allows_them": {"Raman": "A1", "Raman and infrared": "2B2 + 3E"}, "mean_electronic_permittivity": 9.08}, "structure": {"cell": {"a": 3.293, "c": 4.661}, "sites": [["B", "2g", 0, 0.5, 0.2624], ["As", "1a", 0, 0, 0], ["P", "1c", 0.5, 0.5, 0.5]], "relaxed_in": "r²SCAN", "starting_structure": "a calculated one from the Alexandria database"}, "ground_state": {"method": "r²SCAN", "program": "dft", "energy_above_hull_meV_per_atom": 29, "magnetic_order": "none"}, "notes_on_the_results": {"notes": ["A spectrum might not resolve the strongest and the line at 762.6 cm⁻¹. As one line, they would have an efficiency of 3395 × 10⁻⁹ per cm and steradian, but only vibrations that symmetry makes equal count as one line here.", "With a least direct gap of only 1.49 eV in r²SCAN, the Raman strengths are rough, and in our test a gap of 1.2 eV gave ZnO the wrong strongest line. They grow fast as a gap narrows, so any error in the gap shows in them, and a laser of 2.33 eV that is near the real gap, or above it, gives other strengths, by resonance."]}, "run_times": {"this_property": ["r²SCAN DFPT Γ-point phonons, permittivity and Born charges with their ground state (4 atoms, 490 k-points, 1,690-point k-mesh for the density and further k-points of its own for the field's response): 53 s on 4 vCPUs (AMD EPYC).", "r²SCAN DFPT Raman tensors and χ⁽²⁾ with their ground state (4 atoms, 245 k-points, 4,693-point k-mesh for the density and further k-points of its own for the field's response): 1.9 min on 16 vCPUs (AMD EPYC).", "Together these used 33 vCPU-minutes."]}}